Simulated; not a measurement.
{"material": "amorphous C₅₀N₂₅Si₂₅ at 3.256 g/cm³", "family": "covalent amorphous films", "design": {"base": "C", "second": "Si", "second_percent": 25, "third": "N", "third_percent": 25, "fourth": null, "fourth_percent": 0, "packing": 105}, "nominal_atomic_percent": {"C": 50.0, "N": 25.0, "Si": 25.0}, "method": "One cell of this glass, which learned potentials quenched from the melt and DFT then relaxed. One cell's values scatter about the glass's. Springs hindered gas molecules from forming while it was hot, and where there is Si they also hinder any O from bonding to C or H. The density is an input. So fast a quench leaves far more dangling bonds than a real film has, and the composition may really crystallise or unmix. VASP then calculated the cells in r²SCAN+rVV10 at one k-point, without spin. A cell counts as relaxed if no force is over 0.15 eV/Å. A learned potential proposes how the ions follow a strain or a field, and directions in which it slides are pinned. That can leave one cell's modulus a fifth too high. The moduli are Voigt's averages, an upper bound. Neighbours are counted within 0.4 Å of the sum of their covalent radii but not across four-membered rings, and their means are over the atoms other than hydrogen. The mean bond length averages each kind of bond's median, and leaves out bonds to hydrogen. The formation energy is from the elements' crystals and molecules, whose runs had their own cutoff and k-meshes, with no correction. The electrons' responses are plain r²SCAN's. The spectrum is of independent electrons on a finer mesh, with the empty bands raised by HSE06's shift. The index is at 633 nm, from ε∞ in a finite field, with that spectrum's dispersion. A defect's absorption can pull a cell's index below √ε∞.", "check_against_measurements": {"summary": "Against measurements on deposited films, at their measured densities, this method's mean error, and its root-mean-square error in a change, were: Young's modulus 15% high and 31% (9 cases, and 4 with no value); index 31% high and 76% (10 cases, and 7 with no value); dielectric constant κ 4% low and 23% (13 cases, and 1 with no value). Over amorphous materials of all sorts, they were 1% high and 2% for 50 bond lengths, and 1% high and 13% for 53 coordination numbers. The index did no better than predicting no change. No formation energy or thermal conductivity was compared.", "properties": {"Young's modulus": {"bar": "missed, with an error in a change of 31%, against a bar of 22% and 143% for predicting no change", "least_change_taken_as_resolved": "37%"}, "dielectric constant κ": {"bar": "missed, with an error in a change of 23%, against a bar of 15% and 40% for predicting no change", "least_change_taken_as_resolved": "27%"}, "mean bond length": {"bar": "missed, with an error in a change of 2.7% among films, against a bar of 2% and 22% for predicting no change", "least_change_taken_as_resolved": "4%"}, "mean coordination number": {"bar": "missed, with an error in a change of 13% (15% among films), against a bar of 10% and 69% for predicting no change", "least_change_taken_as_resolved": "17%"}}, "failed": {"refractive index": "an error in a change of 76%, against a bar of 3.5% and 18% for predicting no change"}}, "caution": "Some of these results are doubtful; see the notes after them.", "atoms_in_the_cell": {"C": 48, "N": 24, "Si": 24}, "density_g_per_cm3": 3.256, "youngs_modulus_gpa": 340.3, "mean_coordination": 3.521, "mean_bond_length_angstrom": 1.637, "formation_energy_ev_per_atom": -0.043, "pressure_gpa": 22.964, "bulk_modulus_gpa": 263.508, "shear_modulus_gpa": 132.437, "failures": [], "structure_from_the_learned_potential": {"cubic_cell_side_angstrom": 9.319, "positions_angstrom": {"C": [[4.769, 6.565, 6.861], [6.911, 3.428, 1.978], [7.08, 3.038, 4.49], [1.399, 4.794, 4.548], [8.655, 4.958, 1.36], [8.557, 4.36, 7.922], [2.362, 5.912, 4.285], [3.948, 3.087, 4.736], [1.585, 4.732, 2.151], [0.913, 4.278, 3.366], [6.712, 8.585, 6.083], [6.282, 4.856, 1.37], [7.092, 2.681, 6.962], [3.6, 5.951, 6.47], [1.025, 5.754, 9.103], [7.498, 4.769, 8.697], [3.916, 3.26, 2.505], [5.381, 1.487, 5.6], [6.161, 2.014, 9.26], [3.78, 2.958, 1.123], [8.375, 3.39, 6.984], [7.534, 5.486, 0.643], [0.458, 5.029, 8.064], [3.22, 7.1, 9.194], [2.235, 6.265, 8.559], [0.622, 5.601, 1.253], [5.982, 3.574, 7.368], [7.015, 2.274, 0.977], [0.98, 4.327, 5.735], [2.446, 5.797, 7.265], [6.462, 2.857, 3.311], [9.175, 3.336, 5.734], [3.928, 4.617, 3.014], [8.995, 3.755, 3.346], [1.391, 4.873, 6.986], [3.774, 3.569, 8.118], [3.529, 5.522, 5.111], [6.811, 1.454, 8.032], [8.253, 3.88, 4.614], [6.243, 4.416, 8.404], [6.83, 2.085, 5.606], [4.466, 2.569, 5.869], [4.202, 3.914, 0.09], [8.286, 3.943, 2.164], [2.734, 5.523, 2.698], [5.321, 4.815, 0.157], [3.949, 4.433, 4.461], [4.669, 3.32, 7.075]], "N": [[8.522, 6.432, 6.161], [6.283, 6.151, 4.279], [4.76, 7.057, 2.138], [3.927, 2.368, 3.534], [2.089, 0.55, 4.553], [0.168, 1.956, 5.323], [1.766, 8.011, 2.245], [3.902, 0.26, 1.74], [8.959, 6.668, 3.762], [8.206, 7.994, 1.702], [6.186, 0.162, 2.944], [4.324, 0.464, 8.271], [1.422, 1.639, 2.244], [2.496, 8.753, 6.709], [6.011, 7.827, 9.14], [9.312, 8.865, 6.023], [8.686, 0.432, 3.665], [8.014, 1.316, 1.104], [1.911, 7.155, 4.756], [8.512, 8.194, 8.52], [1.741, 1.868, 7.224], [1.176, 2.982, 9.294], [1.879, 0.202, 0.005], [4.412, 8.267, 4.445]], "Si": [[2.988, 8.745, 8.289], [8.1, 7.881, 6.935], [1.922, 3.054, 1.442], [0.315, 7.342, 5.15], [2.052, 3.34, 7.87], [7.762, 0.15, 2.338], [8.251, 0.602, 8.79], [5.432, 1.451, 3.752], [7.484, 7.357, 0.314], [2.183, 0.22, 1.651], [5.479, 5.7, 2.814], [4.821, 8.561, 2.777], [0.804, 1.36, 3.789], [8.039, 0.61, 5.263], [4.518, 1.335, 0.412], [4.938, 6.684, 8.679], [7.877, 5.736, 4.704], [1.399, 0.715, 6.108], [0.942, 1.425, 8.661], [0.252, 7.173, 2.267], [3.099, 6.988, 1.685], [5.636, 0.386, 7.12], [5.579, 7.342, 5.398], [2.901, 8.477, 5.102]]}}, "structure_relaxed_by_dft": {"cubic_cell_side_angstrom": 9.319, "positions_angstrom": {"C": [[4.777, 6.543, 6.852], [6.906, 3.421, 1.99], [7.086, 3.034, 4.506], [1.423, 4.798, 4.561], [8.648, 4.944, 1.362], [8.555, 4.357, 7.923], [2.374, 5.93, 4.278], [3.968, 3.106, 4.729], [1.587, 4.727, 2.153], [0.935, 4.255, 3.376], [6.709, 8.576, 6.09], [6.293, 4.822, 1.375], [7.084, 2.643, 6.987], [3.589, 5.949, 6.478], [1.027, 5.75, 9.116], [7.488, 4.807, 8.678], [3.929, 3.266, 2.49], [5.376, 1.483, 5.614], [6.139, 2.024, 9.277], [3.751, 2.954, 1.116], [8.393, 3.361, 7.008], [7.52, 5.487, 0.661], [0.448, 5.04, 8.066], [3.23, 7.112, 9.188], [2.227, 6.282, 8.566], [0.618, 5.595, 1.267], [5.979, 3.57, 7.357], [6.993, 2.245, 1.003], [0.975, 4.347, 5.74], [2.427, 5.835, 7.267], [6.45, 2.886, 3.329], [9.18, 3.33, 5.745], [3.931, 4.618, 3.001], [9.021, 3.729, 3.356], [1.374, 4.908, 6.986], [3.756, 3.598, 8.111], [3.537, 5.536, 5.112], [6.82, 1.462, 8.034], [8.267, 3.861, 4.629], [6.242, 4.424, 8.397], [6.824, 2.073, 5.617], [4.464, 2.586, 5.87], [4.179, 3.92, 0.077], [8.303, 3.91, 2.156], [2.748, 5.513, 2.676], [5.311, 4.804, 0.176], [3.948, 4.442, 4.456], [4.663, 3.367, 7.058]], "N": [[8.516, 6.437, 6.149], [6.304, 6.15, 4.258], [4.76, 7.048, 2.148], [3.931, 2.376, 3.515], [2.09, 0.566, 4.542], [0.177, 1.957, 5.332], [1.77, 8.007, 2.24], [3.901, 0.247, 1.741], [8.986, 6.661, 3.757], [8.19, 7.991, 1.721], [6.189, 0.184, 2.938], [4.333, 0.464, 8.28], [1.435, 1.645, 2.244], [2.516, 8.768, 6.703], [6.016, 7.821, 9.121], [9.309, 8.863, 6.044], [8.69, 0.44, 3.666], [8.032, 1.308, 1.091], [1.92, 7.165, 4.767], [8.527, 8.17, 8.543], [1.754, 1.862, 7.22], [1.153, 2.967, 9.273], [1.876, 0.219, 0.002], [4.429, 8.263, 4.446]], "Si": [[2.989, 8.75, 8.292], [8.096, 7.859, 6.957], [1.875, 3.054, 1.416], [0.32, 7.344, 5.158], [2.035, 3.35, 7.864], [7.767, 0.156, 2.341], [8.241, 0.576, 8.786], [5.431, 1.471, 3.757], [7.479, 7.342, 0.331], [2.181, 0.22, 1.649], [5.502, 5.691, 2.808], [4.836, 8.557, 2.78], [0.797, 1.394, 3.785], [8.035, 0.594, 5.268], [4.517, 1.334, 0.426], [4.934, 6.667, 8.684], [7.897, 5.732, 4.693], [1.396, 0.718, 6.101], [0.921, 1.416, 8.644], [0.255, 7.18, 2.262], [3.1, 6.991, 1.666], [5.637, 0.378, 7.126], [5.59, 7.321, 5.394], [2.911, 8.5, 5.09]]}}, "notes_on_the_results": {"known_limit": "A later test found that the cells of amorphous C₅₀N₂₅Si₂₅ at 3.256 g/cm³ (a packing of 105) have partly unmixed. On average, C is 79% of the atoms in a cell's richer half and 13% in the other, where a random mix would give about 59% and 41%. The means over the cells may therefore depend on their size, and needn't be a uniform film's. "}, "run_times": ["melt and quenches on learned NEPs in LAMMPS, and an anneal on PET-MAD-S 1.6, 6 runs (96 atoms): 4,842 to 4,914 s each on 4 vCPUs (AMD EPYC).", "r²SCAN+rVV10 relaxation in VASP, 5 runs (96 atoms): 186 to 695 s each on 16 vCPUs (AMD EPYC, Intel Xeon).", "r²SCAN response to a field in VASP, 3 runs (96 atoms): 455 to 1,178 s each on 16 vCPUs (AMD EPYC, Intel Xeon).", "a step, with no result: 4,289 s on 16 vCPUs (AMD EPYC).", "r²SCAN+rVV10 elastic constants in VASP, 5 runs (96 atoms): 586 to 1,563 s each on 16 vCPUs (AMD EPYC, Intel Xeon).", "HSE06 levels in VASP, 3 runs (96 atoms): 43 to 69 s each on 16 vCPUs (AMD EPYC, Intel Xeon).", "r²SCAN optical spectrum in VASP, 3 runs (96 atoms): 191 to 277 s each on 16 vCPUs (AMD EPYC, Intel Xeon).", "r²SCAN+rVV10 force constants in VASP, 2 runs (96 atoms): 502 to 586 s each on 16 vCPUs (AMD EPYC)."]}